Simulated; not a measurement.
{"formula": "Cu(BF4)2", "space_group": "C2/m", "property": "effective masses", "method": {"name": "r²SCAN+rVV10 without spin–orbit coupling or phonons, as the bare bands' conductivity masses, averaged over each edge's carriers at 300 K", "program": "The DFT code and BoltzTraP2 26.3.1"}, "notes": ["A carrier's mass is the harmonic mean over directions.", "The distance to the next band is the least at one k-point, among the states within 0.1 eV of the edge.", "The masses are averaged over magnetic domains.", "The moments are held in their order, which a real crystal may have lost at 300 K. Another order, even of nearly the same energy, can halve or double a heavy mass.", "Values are capped at 50 mₑ. A heavier mass is only rough, and the interpolation's noise can make it far too light.", "The remaining notes are on the crystal's structure and ground state.", "Without a U, the gap in r²SCAN+rVV10 of a compound with moments on an open d shell can be several times too narrow.", "r²SCAN+rVV10 can choose the wrong magnetic order, or give one to a crystal that really has none."], "caution": "Some of these results are doubtful; see the notes after them.", "structure": {"cell": {"a": 9.411, "b": 5.893, "c": 4.588, "beta": 103.92}, "sites": [["Cu", "2a", 0, 0, 0], ["B", "4i", 0.1964, 0, 0.6625], ["F", "4i", 0.1615, 0, 0.3334], ["F", "4i", 0.3427, 0, 0.7598], ["F", "8j", 0.1263, 0.1887, 0.7555]], "relaxed_in": "r²SCAN+rVV10", "starting_structure": "a calculated one from the Alexandria database"}, "values": {"electron_mass_mₑ": "over 50", "electron_masses_by_direction_mₑ": {"at 4° from a": "over 50", "along b": "over 50", "at 4° from the normal to the ab plane": "over 50"}, "electron_density_of_states_mass_mₑ": 28, "effective_density_of_conduction_states_at_300_K_per_cm3": 3.7e+21, "distance_to_the_next_conduction_band_of_its_spin_eV": "over 5", "hole_mass_mₑ": "over 50", "hole_masses_by_direction_mₑ": {"at 38° from c": "over 50", "along b": "over 50", "at 38° from the normal to the bc plane": "over 50"}, "hole_density_of_states_mass_mₑ": 32, "effective_density_of_valence_states_at_300_K_per_cm3": 4.5e+21, "distance_to_the_next_valence_band_of_its_spin_eV": 0.64}, "ground_state": {"method": "r²SCAN+rVV10", "program": "dft", "energy_above_hull_meV_per_atom": 38, "magnetic_order": "antiferromagnetic"}, "notes_on_the_results": {"notes": ["Electrons: 92 mₑ at 4° from a, 230 along b and 390 at 4° from the normal to the ab plane, with a harmonic mean of 170. Their density-of-states mass, with all bands and valleys, is 27.8 mₑ. At the edge's own wavevector, the next band of its spin lies 6.61 eV higher. Among the states within 0.1 eV of the edge, that vertical distance falls to about 5.11 eV.", "Holes: 58 mₑ at 38° from c, 350 along b and 2700 at 38° from the normal to the bc plane, with a harmonic mean of 150. Their density-of-states mass, with all bands and valleys, is 31.7 mₑ. At the edge's own wavevector, the next band of its spin lies 0.64 eV lower. Among the states within 0.1 eV of the edge, that vertical distance is no smaller.", "The gap of these bands, 1.34 eV, is well under HSE06's, 4.63, but HSE06 can overstate the gaps of such compounds, so either may be the nearer.", "The magnetic cell is twice as large as the crystal's primitive cell. That folds the bands, so the next band can be the same one, brought from another wavevector."], "on_the_method": {"known_error": "We have no test on magnets or on bands as narrow as its electrons' and holes', whose masses depend strongly on the functional, and whose real carriers often hop as small polarons."}}, "run_times": {"this_property": ["r²SCAN+rVV10 single point with band energies, 4 runs (22 atoms, 192 k-points, spin-polarised): from 39 s (bands at 40 k-points) to 98 s (bands at 320 k-points) on 16 vCPUs, summing to 4.4 min.", "BoltzTraP2, band interpolation and Boltzmann transport (22 atoms, 4 bands, 122 irreducible k-points): 3 s on 4 vCPUs (AMD EPYC).", "Together these used 71 vCPU-minutes."]}}